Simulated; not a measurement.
{"formula": "C8H10Br2Cl4N6O2Pd", "space_group": "P-1", "property": "effective masses", "method": {"name": "r²SCAN+rVV10 without spin–orbit coupling or phonons, as the bare bands' conductivity masses, averaged over each edge's carriers at 300 K", "program": "The DFT code and BoltzTraP2 26.3.1"}, "notes": ["A carrier's mass is the harmonic mean over directions.", "The distance to the next band is the least at one k-point, among the states within 0.1 eV of the edge.", "A density-of-states mass gives the effective density of states at 300 K, and can lie under the conductivity mass where a band isn't parabolic.", "Values are capped at 50 mₑ. A heavier mass is only rough, and the interpolation's noise can make it far too light.", "Coordinates of k are in the reciprocal axes of the conventional cell.", "The remaining notes are on the crystal's structure and ground state.", "In a crystal of molecules, the gap in r²SCAN+rVV10 was typically 35 to 45% narrower than by G₀W₀ in our tests."], "values": {"electron_mass_mₑ": "over 50", "electron_masses_by_direction_mₑ": {"at 25° from [1−1−1]": 28, "at 19° from [110]": 45, "at 17° from [1−11]": "over 50"}, "electron_density_of_states_mass_mₑ": 19, "effective_density_of_conduction_states_at_300_K_per_cm3": 2.1e+21, "conduction_bottom_at": "near k = (0.27, 0.51, −0.01)", "distance_to_the_next_conduction_band_eV": 0.76, "hole_mass_mₑ": 10, "hole_masses_by_direction_mₑ": {"along a": 3.9, "at 15° from [01−1]": 43, "at 12° from [1−1−1]": "over 50"}, "hole_density_of_states_mass_mₑ": 10, "effective_density_of_valence_states_at_300_K_per_cm3": 8.1e+20, "valence_top_at": "zone-boundary point k = (0.5, 0, 0)", "distance_to_the_next_valence_band_eV": 0.0}, "structure": {"cell": {"a": 6.428, "b": 8.611, "c": 9.075, "alpha": 70.93, "beta": 71.42, "gamma": 70.11}, "sites": [["Pd", "1a", 0, 0, 0], ["C", "2i", 0.2457, 0.0559, 0.3965], ["C", "2i", 0.2484, 0.3365, 0.2168], ["C", "2i", 0.266, 0.3919, 0.3423], ["C", "2i", 0.2689, 0.2802, 0.4881], ["O", "2i", 0.2412, 0.9102, 0.4184], ["N", "2i", 0.2366, 0.4335, 0.0722], ["N", "2i", 0.2437, 0.1725, 0.2501], ["N", "2i", 0.2559, 0.1201, 0.5139], ["H", "2i", 0.2312, 0.3822, 0.9876], ["H", "2i", 0.2396, 0.1282, 0.1597], ["H", "2i", 0.2467, 0.0394, 0.6262], ["H", "2i", 0.2389, 0.5576, 0.0411], ["H", "2i", 0.2827, 0.3121, 0.5899], ["Br", "2i", 0.2932, 0.6119, 0.3072], ["Cl", "2i", 0.21, 0.8141, 0.8387], ["Cl", "2i", 0.2697, 0.154, 0.8872]], "relaxed_in": "r²SCAN+rVV10", "starting_structure": "a measured one from the Crystallography Open Database"}, "ground_state": {"method": "r²SCAN+rVV10", "program": "dft", "energy_above_hull_meV_per_atom": 129, "magnetic_order": "none"}, "notes_on_the_results": {"notes": ["Electrons, whose edge lies at a point near k = (0.27, 0.51, −0.01): 28.0 mₑ at 25° from [1−1−1], 45.3 at 19° from [110] and 1100 at 17° from [1−11], with a harmonic mean of 51. Their density-of-states mass, with all bands and valleys, is 19.3 mₑ. At the edge's own wavevector, the next band lies 0.86 eV higher. Among the states within 0.1 eV of the edge, that vertical distance falls to about 0.76 eV.", "Holes, whose edge lies at the zone-boundary point k = (0.5, 0, 0): 3.87 mₑ along a, 42.9 at 15° from [01−1] and 110 at 12° from [1−1−1], with a harmonic mean of 10.3. Their density-of-states mass, with all bands and valleys, is 10.2 mₑ. At the edge's own wavevector, the next band lies 0.07 eV lower. Among the states within 0.1 eV of the edge, that vertical distance falls to zero."], "on_the_method": {"known_error": "We have no test on crystals of molecules or on bands as narrow as its electrons' and holes', whose masses depend strongly on the functional, and whose real carriers often hop as small polarons."}}, "run_times": {"this_property": ["r²SCAN+rVV10 single point with band energies, 5 runs (33 atoms, 24 k-points): from 5 s (bands at 1 k-point) to 62 s (bands at 320 k-points) on 16 vCPUs, summing to 2.1 min.", "BoltzTraP2, band interpolation and Boltzmann transport (33 atoms, 6 bands, 327 irreducible k-points): 4 s on 4 vCPUs (AMD EPYC).", "Together these used 34 vCPU-minutes."]}}